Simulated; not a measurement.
{"property": "how strain changes a point defect's energies", "host": "rock-salt TaC", "formula": "TaC", "defect": "Mg on a site of Ta", "symbol": "Mg_Ta", "method": "Plane-wave PAW DFT, in a supercell of 128 sites with 6×6×6 k-points, Methfessel–Paxton smearing of 0.2 eV and the defect's own symmetry, at 0 K and without vibrations, dispersion or spin–orbit coupling. It started on that site and was rattled and relaxed, and no other site was searched. PBEsol relaxed the atoms to 0.005 eV/Å without strain, and to 0.01 at each strain of the series. r²SCAN and RPBE each moved the atoms again, without strain. Each method has its own lattice and elastic constants, and its cutoff's middle is 390 eV in PBEsol, 450 eV in r²SCAN and 390 eV in RPBE. Each relaxed cell was searched for lower electronic states of that symmetry. A strained one starts from the unstrained structure and magnetic order, so another form may come lower under strain. Dipoles come from the stress less the perfect supercell's, averaged over the defect's own symmetry.", "known_error": "On about 4×4×4 k-points the main method (PBEsol, or RPBE in Fe, Co and Ni) missed 63 measured volumes of solutes and vacancies in elemental metals by just over 25% of their mean size on average, with every clear sign right, which narrowly fails a mark that was set beforehand. It was worst in iron and for both vacancies that were checked, whose contractions came out about twice the measured ones. No compound was checked. The series' departures from straight lines depend on the k-mesh, and are unsure.", "definitions": "Strain and stress are positive in tension. The conventional cell's a lies along x and its b in the plane of x and y, and tensors are listed as xx, yy, zz, yz, xz and xy. The elastic dipole is minus the formation energy's slope in the strain, with the atoms' chemical potentials fixed. The relaxation volume is that energy's slope in the pressure, where 1 Å³ is 6.24 meV/GPa. It's the crystal's change of volume at a fixed number of sites. An atom's listed neighbours are only its nearest, and may leave out bonds that are over about a tenth longer. Under biaxial strain the crystal is a film on the named plane with a free face, and under uniaxial stress a bar along the named direction with free sides, both by linear elasticity.", "notes": [], "host_crystal": {"space_group": "Fm-3m", "a_b_c_Å": {"PBEsol": [4.439, 4.439, 4.439], "r²SCAN": [4.462, 4.462, 4.462], "RPBE": [4.495, 4.495, 4.495]}, "volume_per_atom_Å3": {"PBEsol": 10.93, "r²SCAN": 11.1, "RPBE": 11.36}, "bulk_modulus_GPa": {"PBEsol": 341, "r²SCAN": 336, "RPBE": 310}, "elastic_constants_in_PBEsol_GPa": {"C11": 774, "C12": 125, "C44": 185}}, "structure_in_PBEsol": {"point_group_within_0.04_Å": "m-3m", "in_words": "One Mg has 6 C at 2.24 Å, and lies on a site of Ta, which in the perfect crystal has 6 neighbours at a mean 2.22 Å.", "nearest_atoms_Å": ["Mg 0.00 0.00 0.00", "C 2.24 0.00 0.00", "C 0.00 0.00 -2.24", "C 0.00 0.00 2.24", "C 0.00 -2.24 0.00", "C 0.00 2.24 0.00", "C -2.24 0.00 0.00"]}, "Bader_charges_and_volumes_in_PBEsol": "Mg +1.67 e and 4.5 Å³; the perfect host's C -1.86 e and 10.9 Å³; the perfect host's Ta +1.86 e and 10.9 Å³", "elastic_dipole_eV": {"PBEsol": [-0.4, -0.4, -0.4, 0.0, 0.0, 0.0], "r²SCAN": [-0.5, -0.5, -0.5, 0.0, 0.0, 0.0], "RPBE": [-0.2, -0.2, -0.2, 0.0, 0.0, 0.0]}, "relaxation_volume_Å3": {"PBEsol": -0.2, "r²SCAN": -0.3, "RPBE": -0.1}, "slopes_of_the_formation_energy": {"meV_per_%_of_biaxial_strain": {"(0 0 1)": {"PBEsol": 7, "r²SCAN": 9, "RPBE": 3}}, "meV_per_%_of_strain_under_uniaxial_stress": {"[1 0 0]": {"PBEsol": 3, "r²SCAN": 4, "RPBE": 1}}}, "agreement_of_the_methods": "Each of the defect's volumes and slopes has 3 methods. Of the 1 that aren't close to zero, they agree on every sign, and their range is a median 64% of the largest size.", "series_in_PBEsol": {"hydrostatic_pressure": {"volume_change_%": [-1.5, 0.0, 1.5], "pressure_GPa": [5.29, 0.0, -4.95], "defect": {"change_in_formation_energy_meV": [-11, 0, 3], "mean_distance_from_Mg_to_its_6_nearest_C_Å": [2.225, 2.24, 2.255]}}, "biaxial_strain_on_(0 0 1)": {"strain_%": [-2.0, -1.0, 0.0, 1.0, 2.0], "stress_GPa": [-19.39, -9.12, 0.0, 8.07, 15.18], "volume_change_per_unit_strain": 1.68, "defect": {"change_in_formation_energy_meV": [-71, -21, 0, -3, -24], "mean_distance_from_Mg_to_its_6_nearest_C_Å": [2.207, 2.223, 2.24, 2.257, 2.274]}}, "uniaxial_stress_along_[1 0 0]": {"strain_%": [-1.0, 0.0, 1.0], "stress_GPa": [-7.78, 0.0, 7.0], "volume_change_per_unit_strain": 0.72, "defect": {"change_in_formation_energy_meV": [-9, 0, -4], "mean_distance_from_Mg_to_its_6_nearest_C_Å": [2.233, 2.24, 2.247]}}}, "run_times": ["PBEsol relaxation, in the DFT code (128 atoms): 42 s on 32 vCPUs (Intel Xeon).", "PBEsol relaxation and search for lower states of the perfect supercell, in the DFT code (128 atoms): 142 s on 32 vCPUs (Intel Xeon).", "PBEsol relaxation and search for lower states, in the DFT code (128 atoms): 402 s on 32 vCPUs (AMD EPYC).", "PBEsol relaxations and searches for lower states under strain of the perfect supercell, in the DFT code, 3 runs (128 atoms): 517 to 1,836 s each on 32 vCPUs (AMD EPYC, Intel Xeon).", "PBEsol relaxations and searches for lower states under strain, in the DFT code, 3 runs (128 atoms): 1,064 to 1,935 s each on 32 vCPUs (AMD EPYC).", "r²SCAN relaxation and search for lower states of the perfect supercell, in the DFT code (128 atoms): 193 s on 32 vCPUs (AMD EPYC).", "r²SCAN relaxation and search for lower states, in the DFT code (128 atoms): 1,397 s on 32 vCPUs (Intel Xeon).", "RPBE relaxation and search for lower states of the perfect supercell, in the DFT code (128 atoms): 167 s on 32 vCPUs (Intel Xeon).", "RPBE relaxation and search for lower states, in the DFT code (128 atoms): 383 s on 32 vCPUs (AMD EPYC)."]}